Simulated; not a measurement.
{"formula": "PbCdI2Br2", "space_group": "C2/m", "property": "band gap", "method": {"name": "HSE06, without phonons or spin–orbit coupling, but for the values that name the coupling", "program": "dft", "known_error": "In our tests on ten halides of Tl or Pb, HSE06 without spin–orbit coupling missed the measured gap by 0.3 eV on average, either way."}, "notes": ["HSE06's band edges were sought on its k-mesh, at points where the ground state's bands lie at or near their edges, and where its own levels pointed to a narrower gap. So a place that symmetry doesn't fix is usually taken from those bands, and is only rough.", "The change that spin–orbit coupling makes to the gap is from HSE06 made self-consistent with it.", "In our tests on five halides of Tl or Pb, HSE06's gap with the coupling was 0.4 to 1.0 eV narrower than the measured one.", "Coordinates of k are in the reciprocal axes of the conventional cell."], "values": {"band_gap_eV": 3.35, "gap_type": "indirect", "valence_top_at": "near k = (0, 0.07, 0.5)", "conduction_bottom_at": "Γ", "least_direct_gap_eV": 3.7, "least_direct_gap_at": "zone-boundary point k = (1, 0, 0)", "band_gap_with_spin_orbit_eV": 2.96, "least_direct_gap_with_spin_orbit_eV": 3.1}, "structure": {"cell": {"a": 15.12, "b": 4.286, "c": 7.551, "beta": 118.9}, "sites": [["Pb", "2a", 0, 0, 0], ["Cd", "2d", 0, 0.5, 0.5], ["I", "4i", 0.1345, 0, 0.774], ["Br", "4i", 0.3795, 0, 0.6933]], "relaxed_in": "r²SCAN+rVV10", "starting_structure": "a calculated one, made by putting other elements into a structure from the Materials Project or the Crystallography Open Database and relaxing it with the learned potential PET-OMat"}, "ground_state": {"method": "r²SCAN+rVV10", "program": "dft", "energy_above_hull_meV_per_atom": 30, "band_gap_eV": 2.88, "band_gap_with_spin_orbit_eV": 2.54, "magnetic_order": "none"}, "run_times": {"this_property": ["HSE06 single point with band energies, 2 runs (6 atoms): 9 s (30 k-points, bands at 3 k-points) and 16 s (48 k-points, bands at 6 k-points) on 16 vCPUs (Intel Xeon).", "HSE06+SOC single point with band energies (6 atoms, 30 k-points, bands at 3 k-points): 93 s on 16 vCPUs (Intel Xeon).", "Together these used 31 vCPU-minutes."]}}